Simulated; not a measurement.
{"formula": "Mn2AuC", "space_group": "R-3m", "property": "altermagnetism and spin splitting", "method": {"name": "r²SCAN", "program": "dft", "known_error": "Its classing of a given order agreed with a second analysis for all 137 antiferromagnets in our tests, so it is as sure as the calculated order and structure."}, "notes": ["The values leave out spin–orbit coupling.", "The remaining notes are on the crystal's structure and ground state.", "r²SCAN can give a metal moments that are too large, or that the real one lacks, and can choose the wrong order."], "values": {"is_altermagnet": false, "largest_spin_moment_within_a_sphere_μB": 2.74}, "structure": {"cell": {"a": 2.947, "c": 19.571}, "sites": [["Mn", "6c", 0, 0, 0.2209], ["Au", "3a", 0, 0, 0], ["C", "3b", 0, 0, 0.5]], "relaxed_in": "r²SCAN", "starting_structure": "a calculated one from the Alexandria database"}, "ground_state": {"method": "r²SCAN", "program": "dft", "energy_above_hull_meV_per_atom": 153, "magnetic_order": "antiferromagnetic"}, "notes_on_the_results": {"notes": ["In the calculated order, spins are parallel out to 4.01 Å, and opposed in all of the Mn–Mn pairs at 4.72 Å and in none at 4.98 Å. The real crystal's pattern can be another.", "It isn't an altermagnet, since a translation takes one spin's atoms to the other's, which makes the two spins' bands the same at every k-point. None of the orders that were searched is one."]}}